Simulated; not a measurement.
{"formula": "CaRh3Sb2", "space_group": "C2/m", "property": "Bader charges", "method": {"name": "r²SCAN, with Bader's analysis of the density", "program": "our DFT code", "known_error": "In our tests on over 100 crystals, our DFT code's and VASP's mean charges of an element differed by 0.01 e in the median, and by about 0.3 e at most, in perchlorates, where our DFT code's match a calculation with all the electrons."}, "notes": ["Sites are numbered by element in the order of the structure's list, and are given only where an element's atoms differ by 0.05 e or more.", "A Bader charge is not an oxidation state: in a salt it's usually smaller, and in an alloy it also counts how the atoms share the space.", "Our own script averages the atoms' charges, and gives any maximum of the density on a bond between two like atoms of a non-metal or metalloid to those atoms.", "Electrons between the atoms, as in an electride, count as an atom's unless the density has a maximum there.", "The values leave out spin–orbit coupling."], "structure": {"cell": {"a": 17.175, "b": 4.175, "c": 10.211, "beta": 107.17}, "sites": [["Ca", "2a", 0, 0, 0], ["Ca", "4i", 0.165, 0, 0.7098], ["Rh", "2d", 0, 0.5, 0.5], ["Rh", "4i", 0.0416, 0, 0.3305], ["Rh", "4i", 0.2132, 0, 0.3931], ["Rh", "4i", 0.3177, 0, 0.037], ["Rh", "4i", 0.3818, 0, 0.7971], ["Sb", "4i", 0.1901, 0, 0.1259], ["Sb", "4i", 0.3603, 0, 0.5397], ["Sb", "4i", 0.4604, 0, 0.2187]], "relaxed_in": "r²SCAN", "starting_structure": "a calculated one from the Alexandria database"}, "values": {"mean_charges_e": {"Ca": 1.42, "Rh": -0.57, "Sb": 0.14}, "charges_of_unlike_sites_e": {"Rh1": -0.51, "Rh2": -0.48, "Rh3": -0.56, "Rh4": -0.67, "Rh5": -0.59, "Sb1": 0.12, "Sb2": 0.31, "Sb3": 0.0}, "mean_basin_volumes_Å3": {"Ca": 13.7, "Rh": 19.8, "Sb": 21.8}}, "ground_state": {"method": "r²SCAN", "program": "our DFT code", "energy_above_hull_meV_per_atom": 26, "magnetic_order": "none"}, "run_times": {"this_property": ["Our DFT code, r²SCAN single point with Bader charges (18 atoms, 288 k-points): 38 s on 16 vCPUs (AMD EPYC)."]}}